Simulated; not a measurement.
{"film": "amorphous In–Ga–Zn oxide (In:Ga:Zn = 2:1:2)", "defect": "an oxygen vacancy", "method": "Plane-wave PAW DFT in VASP 6.6.1, with the potentials In_d, Ga_d_GW, Zn, O and H, at 450 eV, in a periodic amorphous cell of about 72 metal atoms, made self-consistent at the one k-point (¼, ¼, ¼). Each run begins with a rough one in PBEsol, which in a charged cell gives a BRMIX warning, as it starts from neutral atoms. Every run is a single point at a structure that r²SCAN relaxed in our DFT code, in a cell that a learned potential had quenched. A defect's structure is a minimum from a search about one site. It needn't be the lowest there, nor its charge the stable one. The cell has one defect for about 100 O, and a uniform background cancels any charge. Its O are matched to the perfect film's by the least movement, which also names any vacant site, and a distance from the defect is from the nearest of that site and its H. r²SCAN and LAK are meta-GGAs, and HSE06 is a screened hybrid. A quadrupole coupling, as NMR sees it, is C_Q = eQV_zz/h, where V_zz is the largest principal value in size of the electric field gradient at the nucleus, with the atoms at rest and no spin. η is that tensor's asymmetry, from 0 to 1, and near 1 the sign of C_Q means little. Q is 2.85783 for ²H, −25.58 for ¹⁷O, 772 for ¹¹⁵In, 107 for ⁷¹Ga and 122 for ⁶⁷Zn, in mb (Pyykkö, Mol. Phys. 116, 1328, 2018), the last good to 8%. The cores are frozen, so their polarisation is left out. The atoms described are any H, any hydroxyl's O, the nearest metal to any H on metal and, where electrons are trapped, the nearby metal or pair of metals whose spheres gain most s electrons in r²SCAN. Beside an H, those must also match the metals that hold the electrons in our DFT code. If that leaves no O or no metal, the most changed one is added, which is that within 4 Å whose 1s level the defect moves most, up or down. In, Ga and Zn count as bonded to O within 2.65, 2.35 and 2.5 Å, and to H within 2.45, 2.2 and 2.25, and H to O within 1.3.", "film's_making": "The film is modelled by 7 cubic, periodic and stoichiometric cells of 161 atoms, with no surface and no hydrogen of their own. A learned potential cooled each from a melt, at 10 K/ps from 1,900 to 700 K, at no pressure. 1 more of this film's cells was dropped for beginning to crystallise. r²SCAN relaxed the cells to zero pressure, though a cube keeps a shear stress of about 1 GPa, and aged them: it put a vacancy (neutral, and +2) or a proton at each O, or a hydride beside each metal atom, relaxed, undid that and relaxed again, and kept any form that was over 0.04 eV lower with no O–O or metal–metal bond. A wider search can still find lower ones. A sputtered or ALD film isn't made so, and its structure may differ.", "known_errors": "Against PySCF's r²SCAN with all electrons in 11 small molecules, the gradients at In, Ga and Zn were on average 10 to 12% too small with the usual potentials, and 2 to 4% with semicore ones, which free the next s and p shells. With either they were about 4% too small at O, and 3% too large at H. In four cells of amorphous InGaZnO₄, semicore potentials raised In's by 10%, Ga's by 9% and Zn's by 4%. No value here is corrected for that. In five defects' cells with the usual potentials, a cutoff of 600 eV or four k-points moved an element's in r²SCAN by under 1% on average. No larger cell was tried, and no second code has repeated a film.", "lab_check": "Against seven measured couplings of Zn, Ga and O in crystalline oxides and hydroxides, r²SCAN's median miss was 20%, which misses our bar of 15%, LAK's 20% and HSE06's 18%. r²SCAN's were 20 to 26% too small at three Ga, 43% at the one Zn, and up to 17% too large at three O. With semicore potentials, which we tried afterwards, its median miss was 18%. We found none at In or H, or in a film.", "series": "Quadrupole couplings: oxygen vacancies in amorphous In–Ga–Zn oxide (In:Ga:Zn = 2:1:2)", "cell": {"name": "cell 3, site 140", "atoms_with_no_defect": "In28 Ga14 Zn28 O91", "side_Å": 12.62, "film's_density_g/cm³": 6.03}, "charge": "+2", "metals_about_the_vacant_site_in_the_perfect_film": "In2Zn2", "atoms_within_4_Å_of_the_defect_or_described_below,_by_their_numbers_in_this_cell,_xyz_in_Å": "the vacant site: 0.00 0.00 0.00; Zn 46: -1.00 1.21 0.84; O 88: -1.86 0.37 -0.67; In 11: 0.30 -2.04 0.95; O 152: 1.10 0.65 -2.00; O 93: 0.24 2.72 0.43; O 113: -0.04 0.91 2.64; O 102: -1.57 -2.36 0.25; Zn 47: 1.74 2.14 -0.81; In 7: -1.16 0.23 -2.68; O 77: 1.89 -1.32 2.01; O 83: 1.83 -2.30 -1.05; Zn 61: 2.66 -0.59 -1.63; O 92: 2.69 1.71 0.90; Zn 58: 3.24 -0.05 1.45; O 107: -2.75 1.32 1.85; In 8: -3.58 -0.32 0.31; O 135: -0.94 -2.02 -2.85; In 23: 1.38 2.52 2.38; O 84: -0.76 -2.24 2.89; Zn 69: 1.25 -0.35 3.56", "nuclei": [{"nucleus": "¹⁷O of atom 88", "is": "the most changed O within 4 Å", "neighbours_(and_how_many_O_each_metal_has)": "Zn at 1.93 Å (4 O), In at 2.09 Å (5 O), In at 2.14 Å (6 O)", "from_the_defect_Å": 2.01, "in_the_perfect_film": "Zn at 2.00 Å (4 O), In at 2.05 Å (6 O), In at 2.09 Å (5 O)", "moved_from_there_Å": 0.94, "in_the_perfect_film_in_r²SCAN": {"C_Q_MHz": 4.63, "η": 0.87}, "C_Q_MHz": {"r²SCAN": 6.18, "LAK": 5.72, "HSE06": 6.45}, "η": {"r²SCAN": 0.24, "LAK": 0.21, "HSE06": 0.29}}, {"nucleus": "¹¹⁵In of atom 11", "is": "the most changed metal within 4 Å", "neighbours": "O at 2.03, 2.04, 2.10, 2.22 and 2.53 Å; nearest metal Zn at 3.04 Å", "from_the_defect_Å": 2.27, "in_the_perfect_film": "O at 2.09, 2.11, 2.11, 2.13 and 2.18 Å; nearest metal Zn at 3.06 Å", "moved_from_there_Å": 0.24, "in_the_perfect_film_in_r²SCAN": {"C_Q_MHz": 295, "η": 0.32}, "C_Q_MHz": {"r²SCAN": -377, "LAK": -374, "HSE06": -404}, "η": {"r²SCAN": 0.55, "LAK": 0.54, "HSE06": 0.53}}], "other_atoms_within_4_Å": {"columns": "the atom (and its neighbours), its distance from the defect in Å, C_Q in MHz in the perfect film in r²SCAN, the same here in r²SCAN, LAK and HSE06, and η here in r²SCAN", "rows": ["Zn 46 (4 O) 1.78 -25.9 29.8 30.5 30.2 0.47", "O 152 (InZn3) 2.37 1.87 -2.01 -1.91 -2.15 0.63", "O 93 (InGaZn2) 2.76 -2.51 -2.49 -2.37 -2.56 0.42", "O 113 (In2Zn2) 2.79 -1.48 -2.15 -2.14 -2.11 0.47", "O 102 (In3, was In4) 2.85 -2.10 -4.71 -4.46 -4.91 0.92", "Zn 47 (4 O) 2.88 -25.5 -14.1 -14.5 -14.9 0.76", "In 7 (6 O, was 5 O) 2.93 -165 231 229 243 0.22", "O 77 (InZn3) 3.06 -1.27 -2.81 -2.67 -2.96 0.33", "O 83 (In2GaZn, was InGaZn) 3.12 3.50 2.41 2.28 2.52 0.27", "Zn 61 (4 O) 3.17 10.7 13.6 13.9 13.7 0.29", "O 92 (In2Zn2) 3.31 -1.45 -1.33 -1.27 -1.35 0.76", "Zn 58 (4 O) 3.55 16.6 -15.0 -15.3 -15.6 0.96", "O 107 (In2GaZn) 3.57 -3.73 -3.79 -3.71 -3.88 0.69", "In 8 (5 O, was 6 O) 3.61 -265 -233 -230 -249 0.49", "O 135 (In4) 3.62 -3.12 -2.24 -2.14 -2.36 0.75", "In 23 (6 O) 3.73 192 223 222 234 0.45", "O 84 (In3) 3.74 5.49 5.47 4.97 5.80 0.65", "Zn 69 (4 O) 3.79 19.8 19.2 19.5 19.4 0.82"]}, "run_times": ["r²SCAN ground state, with core levels and field gradients, in VASP, 2 runs (160 to 161 atoms): 564 to 594 s each on 16 vCPUs (AMD EPYC).", "LAK ground state, with core levels and field gradients, in VASP (160 atoms): 516 s on 16 vCPUs (Intel Xeon).", "HSE06 ground state, with core levels and field gradients, in VASP (160 atoms): 3,366 s on 16 vCPUs (AMD EPYC)."]}